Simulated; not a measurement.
{"formula": "YPdAg", "space_group": "Cmcm", "property": "relaxed structure and formation energy", "method": {"name": "r²SCAN", "program": "dft", "known_error": "On alloys and other crystals with few anions or none in our tests, it missed measured formation enthalpies by 0.05 eV per atom and volumes by 1.5% on average. Its competing phases and elements may have used any of our builds. Put on one zero, their energies agreed within 0.13 meV per atom in nine of ten, but about one magnetic run in fifty ended in another state."}, "notes": ["A learned potential took the relaxation's first steps, and DFT finished it. No distortion of lower symmetry was looked for, except any that an order of spins or orbitals brings, so the crystal may be unstable against one.", "The hull is built from a list of measured and predicted phases of these elements, in the same method. Most of those were relaxed by a learned potential and then loosely by DFT, which in a few left the potential's cell as it was.", "In our tests the cohesive energies of 22 transition metals missed by 0.4 eV per atom on average, and a compound carries its elements' errors in proportion.", "The states at the Fermi level are averaged over about 0.1 eV.", "The formation energy is relative to hcp Y (ferromagnetic in r²SCAN, unlike the real metal; the moments lower that metal by about 40 meV per Y atom), fcc Pd (ferromagnetic in r²SCAN, unlike the real metal; the moments lower that metal by about 10 meV per Pd atom) and fcc Ag.", "Our list of phases has no other structure of this formula, so none was compared."], "values": {"formation_energy_eV_per_atom": -0.641, "energy_above_hull_meV_per_atom": 0, "cohesive_energy_eV_per_atom": 4.34, "band_gap_eV": 0.0, "states_at_fermi_level_per_eV_per_atom": 0.49, "unenhanced_sommerfeld_coefficient_mJ_per_K2_per_mol_of_atoms": 1.15, "density_g_per_cm3": 8.22, "volume_Å3_per_atom": 20.42, "magnetic_order": "none", "dimensions_of_bonding": 3, "is_polar": false, "nearest_neighbours_Å": {"Ag–Ag": 2.83, "Pd–Ag": 2.87, "Y–Pd": 2.93}, "neighbours": {"Y": "5 Pd (2 at 2.93, 1 at 2.94 and 2 at 2.95 Å) and 6 Ag (2 at 3.23 and 4 at 3.27 Å)", "Pd": "4 Ag at 2.87 Å and 5 Y (2 at 2.93, 1 at 2.94 and 2 at 2.95 Å)", "Ag": "2 Ag at 2.83 Å, 4 Pd at 2.87 Å and 6 Y (2 at 3.23 and 4 at 3.27 Å)"}, "shortest_distances_of_other_pairs_Å": {"Pd–Pd": 3.52, "Y–Y": 3.76}, "lowest_mixture_of_other_formulas": [{"formula": "Y3Pd4", "space_group": "R-3", "share_of_atoms": 0.548, "formation_energy_eV_per_atom": -0.933, "structure_is_from": "the Materials Project"}, {"formula": "Y14Ag51", "space_group": "P-6", "share_of_atoms": 0.42, "formation_energy_eV_per_atom": -0.239, "structure_is_from": "the Materials Project"}, {"formula": "Y2Pd5Ag", "space_group": "Pbam", "share_of_atoms": 0.032, "formation_energy_eV_per_atom": -0.826, "structure_is_by_analogy": true}], "energy_above_that_mixture_meV_per_atom": -3}, "structure": {"cell": {"a": 4.529, "b": 9.576, "c": 5.651}, "sites": [["Y", "4c", 0, 0.3031, 0.25], ["Pd", "4c", 0, 0.6098, 0.25], ["Ag", "4a", 0, 0, 0]], "relaxed_in": "r²SCAN", "before_relaxation": {"source": "a calculated one from the Alexandria database", "space_group": "Cmcm", "cell": {"a": 4.617, "b": 9.558, "c": 5.681}, "sites": [["Y", "4c", 0, 0.3046, 0.25], ["Pd", "4c", 0, 0.6132, 0.25], ["Ag", "4a", 0, 0, 0]]}}, "notes_on_the_results": {"notes": ["The relaxed crystal is itself among the listed phases, one from Alexandria.", "No lower state came from starting with parallel or opposed spins."]}, "run_times": {"relaxation_and_ground_state": ["The learned potential PET-MAD, first guess at the structure, which DFT may not use (6 atoms): 14 s on 4 vCPUs (AMD EPYC).", "r²SCAN single point, 10 runs: from 8 s (6 atoms, 300 k-points, light settings) to 32 s (12 atoms, 150 k-points, spin-polarised, light settings) on 4 vCPUs (AMD EPYC), summing to 2.6 min.", "r²SCAN single point, 2 runs (12 atoms, 192 k-points, spin-polarised, light settings): 14 to 17 s each on 16 vCPUs (AMD EPYC).", "r²SCAN relaxation (6 atoms, 300 k-points, 5 steps): 17 s on 4 vCPUs (AMD EPYC).", "r²SCAN single point with band energies (6 atoms, 384 k-points, bands at 302 k-points): 9 s on 16 vCPUs (AMD EPYC).", "Together these used 23 vCPU-minutes."]}}